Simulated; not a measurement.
{"formula": "HgP2", "space_group": "Pna2_1", "property": "point defect", "of": {"defect": "interstitial H"}, "method": {"name": "r²SCAN supercell at one k-point, searched from several starting structures in PBEsol, corrected for its size, and set against HSE06's band edges", "program": "VASP 6.6.1, with our DFT code for the band edges and the permittivity, and pydefect 0.10.1 for the correction", "known_error": "This sort of defect wasn't checked systematically, but donors' levels deeper than 0.1 eV were 0.4 eV from measured ones on average, and anion vacancies' 0.6 eV; formation energies were 0.5 eV off for Schottky and Frenkel pairs, nearly all in halides, and a like calculation of neutral oxygen vacancies was 0.8 eV off."}, "notes": ["Charges from +1 to −1 were calculated, in a supercell of 48 atoms whose images lie 10.9 Å apart. There, at one mean-value k-point, away from Γ, VASP relaxed 14 defect structures with PBEsol, and then, with r²SCAN, the best at each charge that the defect held. A relaxation stops, often at its first step in the second functional, once it is predicted to gain under 4 meV more in the first or 8 meV in the second, and that gain is counted. One that runs out of steps may have up to 50 meV left. The size correction (after Kumagai and Oba) uses a static permittivity of 14.2 to 16.3 by axis.", "H₂ is taken as no richer than at 1000 K and 1 bar, and all else is at 0 K.", "Only its likeliest places were calculated, so a lower one may have been missed. Only the nearest neighbours are listed, so longer bonds may be left out.", "The remaining notes are on the crystal's structure and ground state.", "The gap in r²SCAN is typically 20 to 30% too narrow, by our tests."], "structure": {"cell": {"a": 9.863, "b": 5.447, "c": 5.154}, "sites": [["Hg", "4a", 0.1582, 0.1092, 0], ["P", "4a", 0.0082, 0.7289, 0.1547], ["P", "4a", 0.1195, 0.437, 0.3492]], "relaxed_in": "r²SCAN", "starting_structure": "a calculated one from the Open Quantum Materials Database"}, "values": {"host_band_gap_eV": 1.92, "stable_charges": [1, -1], "transition_levels": [{"charges": "+1/-1", "above_valence_band_eV": 1.25, "below_conduction_band_eV": 0.66}], "formation_energy_with_fermi_level_at_valence_band_top_eV": {"+1": 0.4, "0": 2.23, "-1": 2.91}, "formation_energy_with_fermi_level_in_mid_gap_eV": 1.36, "growth_for_these_energies": {"favours_the_defect": "most", "chemical_potentials_from_elements_at_0_K_eV": {"H": -0.71}, "in_equilibrium_with": ["H₂ gas at 1000 K and 1 bar"]}}, "ground_state": {"method": "r²SCAN", "program": "our DFT code", "energy_above_hull_meV_per_atom": 0, "magnetic_order": "none"}, "notes_on_the_results": {"notes": ["Aligned by the mean electrostatic potential, HSE06's valence-band top lies 0.25 eV below r²SCAN's, and its conduction-band bottom 0.20 eV above r²SCAN's, whose gap is 1.46 eV with the supercell's settings. These values leave out spin–orbit coupling, which widens the ground state's gap by 0.02 eV. Unless it is said below, a deep level stays put while those edges move, so its depth changes by that edge's shift.", "The level (+1/−1) takes more than one electron at once (negative U), and there the charge 0 lies 0.57 eV higher.", "At a charge of +1, it has 1 P at 1.40 Å. At a charge of −1, it has 1 P at 1.42 Å, and one P atom has moved 0.8 Å towards it.", "H is bonded at −1 as it is at +1, so it isn't a hydride there, and the two electrons are on the host."]}, "run_times": {"this_property": ["Our DFT code, r²SCAN single point (12 atoms, 36 k-points): 10 s on 4 vCPUs (AMD EPYC).", "Our DFT code, HSE06 single point with band energies (12 atoms, 64 k-points, bands at 4 k-points): 1.9 min on 16 vCPUs (AMD EPYC).", "Our DFT code, r²SCAN single point with band energies (12 atoms, 64 k-points, bands at 4 k-points): 13 s on 4 vCPUs (AMD EPYC).", "Our DFT code, r²SCAN DFPT Γ-point phonons, permittivity and Born charges with their ground state (12 atoms, 72 k-points, 196-point k-mesh for the density and further k-points of its own for the field's response): 87 s on 16 vCPUs (AMD EPYC).", "pydefect, finite-size charge corrections, 14 runs: 2 to 4 s each on 4 vCPUs (AMD EPYC), summing to 40 s.", "Its runs, timed or not, include those on the perfect crystal, and any on an element, but not those behind its hull of competing phases."]}}